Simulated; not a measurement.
{"formula": "CaAgAl4", "space_group": "C2/m", "property": "plasma frequency and Fermi velocity", "method": {"name": "r²SCAN", "program": "The DFT code and BoltzTraP2 26.3.1", "known_error": "In our tests on 28 metals, its plasma frequencies missed the measured ones by 13% in the median and were mostly too high, most of all in the magnets Fe and FeSn, at 1.7 and 2.6 times the measured."}, "notes": ["BoltzTraP2 interpolated the bands from 1859 irreducible k-points. The sums over the Fermi surface are at 300 K, without spin–orbit coupling. The plasma frequency is Drude's, unscreened. All electrons are taken to have one mean free path λ, which isn't calculated. Correlations that make electrons heavier are left out."], "structure": {"cell": {"a": 10.453, "b": 6.837, "c": 7.24, "beta": 111.46}, "sites": [["Ca", "4i", 0.1686, 0, 0.7911], ["Ag", "4i", 0.3957, 0, 0.2103], ["Al", "4g", 0, 0.2868, 0], ["Al", "4i", 0.1642, 0, 0.2516], ["Al", "8j", 0.113, 0.3038, 0.4423]], "relaxed_in": "r²SCAN", "starting_structure": "a calculated one from the Alexandria database"}, "values": {"plasma_frequency_eV": 4.21, "rms_fermi_velocity_1e5_m_per_s": 6.1, "resistivity_times_mean_free_path_1e-16_ohm_m2": 18.3, "lowest_plasma_frequency_eV": 3.89, "highest_plasma_frequency_eV": 4.41, "resistivity_times_mean_free_path_along_best_axis_1e-16_ohm_m2": 16.8, "resistivity_times_mean_free_path_along_worst_axis_1e-16_ohm_m2": 20.4}, "ground_state": {"method": "r²SCAN", "program": "dft", "energy_above_hull_meV_per_atom": 101, "magnetic_order": "none"}, "notes_on_the_results": {"notes": ["The plasma frequency is 4.41 eV at 15° from [101], 4.33 along b and 3.89 at 7° from [10−1], with a root mean square of 4.21. On their own k-mesh, these sums have 0.37 states per eV and atom at the Fermi level.", "The resistivity times λ is 16.8 × 10⁻¹⁶ Ω m² along b, 18.0 at 8° from [101] and 20.4 at 14° from [10−1], with a harmonic mean of 18.3."]}, "run_times": {"this_property": ["r²SCAN single point with band energies, 8 runs (12 atoms, 192 k-points): from 8 s (bands at 95 k-points) to 36 s (bands at 930 k-points) on 16 vCPUs, summing to 2.7 min.", "BoltzTraP2, band interpolation and Boltzmann transport, 4 runs (12 atoms, 6 bands): from 4 s (95 irreducible k-points) to 20 s (1,859 irreducible k-points) on 4 vCPUs (AMD EPYC), summing to 38 s.", "Together these used 46 vCPU-minutes."]}}